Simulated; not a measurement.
{"formula": "Mg14TiCu", "space_group": "P-6m2", "property": "orbital make-up of the electronic states", "method": {"name": "r²SCAN, with Löwdin's projections of the states", "program": "our DFT code", "known_error": "In our tests on 61 crystals, our DFT code and VASP agreed within 0.05 eV on a centre and 1 point on a share nine times in ten, but another choice of orbitals often changes a share by 10 to 60% of itself, and typically moves a centre by 0.1 eV, or by 0.3 for an early metal's d and 0.7 for a metal's p."}, "notes": ["Our DFT code projects the states on free atoms' orbitals, made orthogonal by Löwdin's method, and our own script averages over energy, so counts and shares are approximate.", "A shell's centre is the mean energy of the middle 80% of its filled states, over all its element's atoms, and its marks are the means around their 10% and 90% points. Its count includes its share of the bonds, so a formally empty shell has one too.", "Energies are from the Fermi level, and states are counted down to −12 eV, or −17 for Ti 3d. A shell may have gaps between its marks, so its centre is a mean and needn't be a level. Weight in a distant band can pull a mark far out, and the centre too.", "Densities of states are of both spins, and are converged to about 5%, except beside narrow peaks and in dips. Those at the Fermi level are averaged over about 0.1 eV, so beside a steep edge they take in its tail.", "The remaining notes are on the crystal's structure and ground state.", "r²SCAN can give a metal moments that are too large, or that the real one lacks, and can choose the wrong order."], "caution": "Some of these results are doubtful; see the notes after them.", "values": {"filled_shells": {"Ti 3d": {"electrons_per_atom": 3.3, "centre_eV": -0.84, "lower_mark_eV": -2.3, "upper_mark_eV": -0.2}, "Cu 3d": {"electrons_per_atom": 9.9, "centre_eV": -2.8, "lower_mark_eV": -3.2, "upper_mark_eV": -2.3}}, "states_at_the_fermi_level_per_eV_per_atom": 0.4, "mean_states_per_eV_per_atom_in_ranges_from_the_fermi_level": {"−1.5 to 0 eV": 0.47, "−0.3 to 0 eV": 0.4, "0 to 0.3 eV": 0.45, "0 to 1.5 eV": 0.45}, "shares_at_the_fermi_level_percent": {"Ti 3d": 27, "Cu 3d": 1, "the rest": 72}, "states_at_the_fermi_level_per_eV_per_atom_of_its_element": {"Ti 3d": 1.77, "Cu 3d": 0.049}}, "structure": {"cell": {"a": 6.264, "c": 9.96}, "sites": [["Mg", "2g", 0, 0, 0.2433], ["Mg", "3j", 0.8297, 0.1703, 0], ["Mg", "3k", 0.8354, 0.1646, 0.5], ["Mg", "6n", 0.4936, 0.5064, 0.2563], ["Ti", "1c", "1/3", "2/3", 0], ["Cu", "1d", "1/3", "2/3", 0.5]], "relaxed_in": "r²SCAN", "starting_structure": "a calculated one from the Alexandria database"}, "ground_state": {"method": "r²SCAN", "program": "our DFT code", "energy_above_hull_meV_per_atom": 78, "magnetic_order": "antiferromagnetic"}, "notes_on_the_results": {"notes": ["Within 1.5 eV of the Fermi level the density of states, per eV and atom and averaged over about 0.1 eV, is highest (0.54) at −0.90 eV. Within 1.5 eV of the Fermi level it is lowest (0.37) at −0.05 eV.", "The rest of the states lies in shells that aren't named, such as most elements' outer s, or in no orbital, as between the atoms. At the Fermi level it is so large that the named shells are a poor description. Most metals' empty p shells aren't projected on, so their neighbours' counts and shares take in part of that weight."]}, "run_times": {"this_property": ["Our DFT code, r²SCAN single point with density of states (32 atoms, 6×6×6 k-mesh, 11×11×11 k-mesh for the density of states, spin-polarised): 5.9 min on 16 vCPUs (AMD EPYC)."]}}